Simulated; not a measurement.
{"material": "amorphous La₂Si₂O₇", "defect": "Yb in place of La", "method": "These results are calculated by density functional theory, in the hybrid HSE06 unless a key names another functional. The film is modelled by 6 periodic cells, with no surface, which were chosen from 8 for a low energy, a wide gap and few dangling bonds. First the learned potential PET-MAD-S 1.6 quenched them from the melt at about 70 K/ps, with springs to keep hot anions from pairing. r²SCAN then aged each by keeping whichever of over 100 local disturbances lowered it, and r²SCAN+rVV10 relaxed it to zero stress. Plain r²SCAN then relaxed its atoms once more. Each site is a random La atom of a cell. The film only relaxes about the defect, and isn't melted or annealed with it, so an impurity that was there during growth may be bonded otherwise. Our plane-wave PAW DFT code relaxed each charge at fixed volume and spin, first in r²SCAN (500 eV) from distorted starts and from the neighbouring charges' structures, and then in HSE06 (450 eV) from the best of those, at Γ. Spin–orbit coupling and zero-point motion are left out. Charged cells have Kumagai and Oba's correction, and vertical levels that of Gake et al., both in our own code, with the film's dielectric constants from perturbation theory in r²SCAN, at Γ in one to three of its cells.", "known_error": "In our tests, mostly on vacancies, H and main-group guests in oxides and nitrides, a site's thermodynamic level in HSE06 moved by 0.05 eV in VASP at the same structures (root mean square), by 0.2 in a cell four times as large, and by 0.2 with 60% more starts, which moved a mean of six sites by 0.1. Most hardly moved, and a few by 1 eV or more. Those starts moved HSE06's vertical levels by 0.4 eV, and formation energies in both HSE06 and r²SCAN by 0.2, apart from two sites in Si₃N₄. Where we compared them, HSE06's gaps of such cells lay from about 1.5 eV under measured ones (SiO₂ and AlN) to about 1 over (Nb₂O₅), so whether a level near an edge is in a real film's gap isn't settled.", "check_against_measurements": "In HSE06, eleven vertical levels in amorphous oxides were 0.9 eV from measured absorption, photoemission and detrapping energies (root mean square), which misses our bar of 0.6, though an absorption also has the attraction that these leave out. The error in a change was 1.2 eV, against 2.1 for predicting none. HSE06's thermodynamic levels in two silicate glasses failed against redox potentials in melts: under 80% of pairs were in order, and changes were worse than predicting none. A melt compensates each charge and these cells don't, and the errors follow the defect's charge, by about 1 eV for each unit.", "warnings": ["Where a relaxed state has an unpaired hole on the film's anions, its spin was only tried parallel to the 4f shell's."], "definitions": "A level is the Fermi level at which two relaxed charges are equal in energy, whatever barrier lies between them. A vertical level keeps the atoms of its first charge, and has no attraction between electron and hole. Each method's edges are its own highest filled and lowest empty levels of the same cell with nothing added. They can be tail states, and they and the film's own traps can lie on the miscoordinated atoms that a fast quench leaves. U is the level at which a charge gains an electron less that at which it loses one. It is given only at sites where every carrier is on or beside the defect, and the spin on the Yb changes in both steps with no bond between anions made or broken, so its mean needn't be the difference of the mean levels. A carrier counts as spread if under about half of it lies in a sphere of 15 atoms' volume. So small a cell can't hold a shallow, hydrogen-like state. A state with no unpaired electron is spin-restricted. Each method has its own state of each charge, which is the lowest that it found, except that one with a spread carrier has to be 0.7 eV lower to count, and one with a carrier trapped elsewhere 0.5 eV. Charges that weren't tried can be lower, as the film itself can trap further carriers. A bond is any contact within 0.45 Å of the covalent radii's sum that no third atom bridges at over 80°. Formation energies have the Fermi level at the method's own valence edge, and exchange atoms with fcc Yb and double hcp La. They leave out what the glass itself gained, where undoing the defect shows a gain. If the Yb held all the change, its formal valence would be the charge plus 3. An atom's spin or share is that in its Voronoi cell.", "charges_tried": ["+1", "0", "−1"], "site": "2 of 6", "place_angstrom": [2.69, 10.22, 9.88], "bonds_of_the_La_that_was_there_in_r2scan": "O at 2.35, O at 2.39, O at 2.40, O at 2.56, O at 2.63, O at 2.67, O at 2.86, O at 3.04 Å", "the_host_cells_atoms_by_number_of_bonds_in_r2scan": {"La": {"6": 3, "7": 6, "8": 11}, "O": {"2": 3, "3": 46, "4": 21}, "Si": {"4": 20}}, "structure_before_relaxing_made_from_the_r2scan_host": {"lattice_angstrom": [[11.827, -0.189, -0.436], [-0.199, 11.083, 0.387], [-0.418, 0.364, 11.994]], "positions_angstrom": {"La1": [1.03, 6.84, 3.81], "La2": [10.43, 5.67, 6.01], "La3": [8.43, 5.66, 9.57], "La4": [3.99, 1.27, 1.88], "La5": [2.91, 9.39, 6.31], "La6": [5.82, 4.3, 0.14], "La7": [7.05, 10.59, 5.03], "La8": [8.84, 6.11, 2.24], "La9": [1.8, 6.75, 9.69], "La10": [7.77, 9.98, 1.3], "La11": [11.55, 1.12, 1.29], "La12": [2.99, 3.25, 8.86], "La13": [9.23, 2.0, 6.92], "La14": [5.1, 6.84, 8.0], "La15": [2.03, 3.06, 4.61], "La16": [10.99, 10.38, 5.57], "La17": [5.8, 3.87, 4.61], "La18": [10.89, 8.59, 11.68], "La19": [8.29, 9.49, 8.28], "O20": [2.77, 7.09, 5.68], "O21": [8.95, 10.99, 6.29], "O22": [1.11, 5.15, 5.8], "O23": [4.07, 0.0, 7.26], "O24": [2.17, 2.31, 6.85], "O25": [2.13, 4.99, 2.81], "O26": [11.23, 2.18, 9.66], "O27": [1.05, 8.43, 1.99], "O28": [6.11, 4.75, 8.75], "O29": [0.45, 8.97, 9.79], "O30": [10.27, 4.05, 8.0], "O31": [6.45, 2.63, 1.75], "O32": [5.21, 0.39, 9.42], "O33": [1.73, 1.18, 9.04], "O34": [5.89, 10.26, 2.7], "O35": [4.79, 6.58, 1.01], "O36": [1.58, 9.41, 4.34], "O37": [9.56, 0.3, 8.83], "O38": [3.09, 4.09, 12.76], "O39": [-0.1, 6.92, 8.24], "O40": [9.83, 8.36, 1.66], "O41": [7.16, 8.4, 6.33], "O42": [2.78, 8.4, 11.36], "O43": [4.95, 7.71, 3.37], "O44": [5.21, 2.36, 7.78], "O45": [7.23, 3.42, 6.64], "O46": [10.95, 10.37, 3.06], "O47": [11.35, 2.41, 3.29], "O48": [6.78, 0.2, 7.2], "O49": [1.0, 4.36, 9.55], "O50": [6.89, 7.72, 9.32], "O51": [4.47, 0.16, -0.29], "O52": [9.88, 7.75, 9.54], "O53": [4.22, 6.35, 10.51], "O54": [8.41, 6.4, 4.69], "O55": [9.17, 1.73, 11.07], "O56": [7.08, 7.73, 1.85], "O57": [10.85, 7.92, 4.13], "O58": [8.65, 9.45, 3.68], "O59": [6.31, 5.38, 2.65], "O60": [6.08, 6.04, 5.99], "O61": [8.91, 3.49, 2.67], "O62": [4.16, 2.32, 3.9], "O63": [11.52, 1.29, 6.61], "O64": [6.67, 1.3, 11.32], "O65": [3.29, 8.36, 8.47], "O66": [7.57, 3.89, 11.29], "O67": [4.69, 9.82, 4.89], "O68": [1.9, 2.44, 2.27], "O69": [10.53, 5.81, 0.51], "O70": [3.0, 5.49, 7.84], "O71": [7.98, 9.22, 11.2], "O72": [10.54, 4.64, 10.42], "O73": [7.57, 2.56, 9.08], "O74": [4.69, 2.82, 10.55], "O75": [8.45, 6.34, 7.27], "O76": [5.42, 8.64, 11.3], "O77": [10.81, 5.09, 3.42], "O78": [3.41, 9.66, 2.52], "O79": [0.43, 6.75, 11.61], "O80": [10.78, 11.03, 11.55], "O81": [7.37, 1.86, 4.06], "O82": [1.22, 10.73, 7.26], "O83": [10.42, 8.93, 7.3], "O84": [7.2, 6.57, 11.58], "O85": [9.87, 3.5, 5.2], "O86": [1.48, 11.13, 2.13], "O87": [0.69, 4.02, 0.8], "O88": [3.65, 4.54, 5.53], "O89": [8.69, 1.0, 1.83], "Si90": [10.1, 8.98, 3.14], "Si91": [1.76, 9.68, 2.75], "Si92": [4.15, 7.63, 11.54], "Si93": [7.51, 6.82, 5.98], "Si94": [6.5, 3.36, 8.05], "Si95": [2.63, 5.58, 6.24], "Si96": [6.91, 8.04, 10.94], "Si97": [-0.56, 5.61, 12.13], "Si98": [1.21, 1.16, 7.49], "Si99": [10.27, 0.93, 10.11], "Si100": [11.28, 3.74, 9.22], "Si101": [10.29, 3.56, 3.65], "Si102": [7.83, 2.18, 2.52], "Si103": [4.75, 9.32, 3.36], "Si104": [7.74, 2.42, 10.74], "Si105": [2.14, 3.92, 1.61], "Si106": [5.8, 6.87, 2.28], "Si107": [11.1, 8.06, 8.48], "Si108": [5.38, 0.68, 7.8], "Si109": [5.1, 1.28, 10.8], "Yb110": [2.69, 10.22, 9.88]}}, "gap_in_hse06_ev": 5.89, "gap_in_r2scan_ev": 4.62, "levels": [{"charges": "+1/0", "above_valence_edge_in_hse06_ev": 0.53, "below_conduction_edge_in_hse06_ev": 5.37, "above_valence_edge_in_r2scan_ev": -0.22, "notes_on_hse06": ["Here the spin changes on the atoms beside the Yb, and hardly on the Yb itself."]}, {"charges": "0/−1", "above_valence_edge_in_hse06_ev": 4.18, "below_conduction_edge_in_hse06_ev": 1.71, "above_valence_edge_in_r2scan_ev": 3.02}], "vertical_levels": [{"from_charge": "+1", "to_charge": "0", "above_valence_edge_in_hse06_ev": 2.39, "below_conduction_edge_in_hse06_ev": 3.51}, {"from_charge": "0", "to_charge": "−1", "above_valence_edge_in_hse06_ev": 5.59, "below_conduction_edge_in_hse06_ev": 0.31}, {"from_charge": "−1", "to_charge": "0", "above_valence_edge_in_hse06_ev": 2.8, "below_conduction_edge_in_hse06_ev": 3.1}], "states_in_hse06": [{"charge": "+1", "unpaired_electrons": 2, "carriers": "on or beside the defect", "lowest_of_the_charges_tried_at_fermi_levels": "below 0.53 eV", "formation_energy_in_r2scan_ev": 1.43, "correction_included_in_hse06_ev": 0.09, "bonds_of_the_added_Yb": "O at 2.19, O at 2.22, O at 2.23, O at 2.30, O at 2.37, O at 2.40, O at 2.46 Å", "atoms_with_most_spin": [{"atom": "Yb110", "spin": 0.98}, {"atom": "O65", "spin": 0.81, "from_the_added_atom_angstrom": 2.4, "bonds": "Yb at 2.37, La at 2.49, La at 2.56, La at 2.75 Å"}, {"atom": "O23", "spin": 0.13, "from_the_added_atom_angstrom": 2.3, "bonds": "Si at 1.60, Yb at 2.30, La at 2.37 Å"}], "other_minima": [{"uncorrected_energy_over_this_in_hse06_ev": -0.33, "unpaired_electrons": 2, "carriers": "some trapped elsewhere in the film"}, {"uncorrected_energy_over_this_in_hse06_ev": 0.49, "unpaired_electrons": 2}], "unpaired_electrons_tried_in_either_method": [2], "starts": {"HSE06": 3, "r²SCAN": 10}, "largest_force_ev_per_angstrom": 0.031, "relaxed_positions_of_atoms_that_moved_over_0.15_angstrom": {"La1": [0.82, 6.75, 3.67], "La3": [8.57, 5.69, 9.75], "La5": [2.77, 9.53, 6.02], "La7": [7.11, 10.44, 5.13], "La8": [8.69, 6.02, 2.14], "La10": [7.38, 10.09, 1.27], "La12": [3.19, 3.29, 8.74], "La14": [5.24, 6.8, 7.92], "La18": [10.78, 8.69, 11.83], "La19": [8.4, 9.5, 8.39], "O20": [2.46, 7.23, 5.48], "O23": [4.05, -0.41, 7.41], "O24": [2.3, 2.21, 6.83], "O26": [11.45, 2.19, 9.77], "O27": [1.06, 8.62, 2.36], "O28": [5.57, 4.46, 8.5], "O30": [10.56, 3.89, 7.89], "O31": [6.32, 2.71, 1.81], "O32": [4.73, 0.17, 9.67], "O34": [5.81, 10.17, 3.03], "O35": [4.72, 6.71, 0.85], "O36": [1.22, 10.47, 4.5], "O37": [9.62, 0.47, 8.78], "O40": [9.99, 7.95, 1.85], "O41": [7.4, 8.29, 6.49], "O42": [2.93, 8.67, 11.06], "O43": [4.71, 7.63, 3.26], "O44": [5.25, 1.98, 7.95], "O45": [7.01, 3.21, 6.47], "O46": [10.85, 10.32, 2.64], "O48": [6.7, -0.2, 7.63], "O49": [1.23, 4.34, 9.54], "O50": [7.04, 7.64, 9.41], "O51": [5.26, 0.07, 0.3], "O53": [4.27, 6.52, 10.38], "O54": [8.56, 6.37, 4.77], "O55": [9.24, 1.99, 10.94], "O57": [10.99, 8.19, 4.29], "O59": [6.16, 5.4, 2.53], "O64": [6.77, 1.25, 10.83], "O65": [3.25, 8.39, 8.19], "O66": [7.4, 3.92, 11.18], "O67": [4.92, 9.34, 5.25], "O69": [10.33, 5.69, 0.25], "O70": [2.94, 5.83, 7.76], "O71": [8.14, 9.12, 11.37], "O72": [10.77, 4.73, 10.25], "O73": [7.68, 2.81, 8.9], "O74": [4.47, 2.64, 10.75], "O75": [8.47, 6.07, 7.37], "O76": [5.57, 8.74, 11.3], "O77": [10.72, 5.07, 3.29], "O78": [3.26, 9.82, 3.31], "O79": [0.45, 6.85, 11.83], "O81": [7.28, 1.71, 4.02], "O82": [1.23, 10.65, 7.47], "O86": [1.62, 11.18, 1.89], "O88": [3.57, 4.68, 5.54], "O89": [8.45, 1.01, 1.65], "Si91": [1.61, 10.01, 2.97], "Si92": [4.23, 7.81, 11.38], "Si93": [7.65, 6.72, 6.06], "Si94": [6.38, 3.2, 7.92], "Si95": [2.52, 5.75, 6.17], "Si100": [11.51, 3.7, 9.17], "Si103": [4.72, 9.19, 3.66], "Si104": [7.76, 2.5, 10.54], "Si106": [5.67, 6.91, 2.18], "Si108": [5.29, 0.33, 8.09], "Si109": [5.12, 1.18, 10.92], "Yb110": [2.39, 10.17, 9.51]}}, {"charge": "0", "unpaired_electrons": 1, "carriers": "on or beside the defect", "lowest_of_the_charges_tried_at_fermi_levels": "above 0.53 eV and below 4.18 eV", "formation_energy_in_r2scan_ev": 1.21, "bonds_of_the_added_Yb": "O at 2.20, O at 2.22, O at 2.27, O at 2.29, O at 2.40, O at 2.46, O at 2.47 Å", "atoms_with_most_spin": [{"atom": "Yb110", "spin": 0.99}], "unpaired_electrons_tried_in_either_method": [1], "starts": {"HSE06": 2, "r²SCAN": 14}, "largest_force_ev_per_angstrom": 0.035, "relaxed_positions_of_atoms_that_moved_over_0.15_angstrom": {"La1": [0.89, 6.75, 3.76], "La10": [7.46, 10.04, 1.27], "O20": [2.57, 7.09, 5.57], "O26": [11.39, 2.21, 9.74], "O27": [1.04, 8.52, 2.24], "O28": [5.95, 4.65, 8.67], "O30": [10.45, 3.96, 7.94], "O32": [4.77, 0.21, 9.61], "O34": [5.86, 10.18, 2.99], "O35": [4.72, 6.68, 0.88], "O36": [1.3, 9.93, 4.55], "O41": [7.33, 8.32, 6.44], "O42": [2.91, 8.66, 11.11], "O43": [4.78, 7.62, 3.29], "O44": [5.27, 2.17, 8.05], "O45": [7.05, 3.26, 6.52], "O46": [10.84, 10.42, 2.95], "O48": [6.71, -0.03, 7.56], "O51": [5.26, 0.02, 0.26], "O53": [4.25, 6.47, 10.42], "O55": [9.26, 1.91, 11.01], "O59": [6.21, 5.39, 2.53], "O64": [6.79, 1.25, 10.86], "O65": [3.18, 8.33, 8.33], "O67": [4.89, 9.42, 5.19], "O73": [7.77, 2.78, 8.94], "O74": [4.47, 2.61, 10.8], "O75": [8.46, 6.12, 7.28], "O78": [3.33, 9.79, 3.05], "O82": [1.22, 10.62, 7.42], "O89": [8.52, 1.01, 1.67], "Si91": [1.65, 9.85, 2.96], "Si92": [4.2, 7.78, 11.41], "Si103": [4.74, 9.21, 3.6], "Si104": [7.81, 2.48, 10.59], "Si108": [5.29, 0.49, 8.03], "Si109": [5.14, 1.15, 10.92], "Yb110": [2.49, 10.08, 9.46]}}, {"charge": "−1", "unpaired_electrons": 0, "carriers": "on or beside the defect", "lowest_of_the_charges_tried_at_fermi_levels": "above 4.18 eV", "formation_energy_in_r2scan_ev": 4.23, "correction_included_in_hse06_ev": 0.16, "bonds_of_the_added_Yb": "O at 2.32, O at 2.36, O at 2.42, O at 2.43, O at 2.49, O at 2.61, O at 2.88 Å", "unpaired_electrons_tried_in_either_method": [0], "starts": {"HSE06": 1, "r²SCAN": 13}, "largest_force_ev_per_angstrom": 0.039, "relaxed_positions_of_atoms_that_moved_over_0.15_angstrom": {"La10": [7.54, 10.03, 1.27], "O21": [8.88, 11.04, 6.43], "O32": [4.87, 0.26, 9.61], "O34": [5.99, 10.13, 2.99], "O44": [5.27, 2.24, 8.08], "O45": [7.08, 3.27, 6.56], "O48": [6.7, 0.03, 7.53], "O51": [5.29, 0.02, 0.27], "O55": [9.3, 1.91, 11.07], "O58": [8.71, 9.55, 3.83], "O64": [6.85, 1.27, 10.92], "O65": [3.29, 8.25, 8.37], "O67": [4.7, 9.64, 5.06], "O73": [7.79, 2.78, 8.99], "O74": [4.51, 2.63, 10.84], "Si103": [4.76, 9.24, 3.51], "Si104": [7.86, 2.5, 10.64], "Si108": [5.28, 0.55, 8.02], "Si109": [5.2, 1.17, 10.94], "Yb110": [2.51, 10.14, 9.67]}}]}